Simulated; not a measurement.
{"formula": "SnVF4", "space_group": "C2/c", "property": "infrared spectrum", "method": {"name": "r²SCAN+U (U = 1 eV on V), from the harmonic vibrations at Γ and the Born charges, with those charges from Berry phases, and with the electronic permittivity in HSE06", "program": "dft", "known_error": "In our tests of r²SCAN on 200 measured infrared and Raman lines of 41 crystals, half of the frequencies were within 1.6% and nine in ten within 7%, soft ones worst, but no intensity was compared with a measurement; none of those tests was on a magnet."}, "notes": ["In our tests HSE06's electronic permittivity was 5% below the measured one in MnO, and 7 to 25% below PBEsol+U's in four oxides.", "By symmetry, the optical modes are 8Ag + 10Bg, seen in Raman spectra alone; and 7Au + 8Bu, seen in infrared spectra alone.", "Only a few kinds of bond are examined in naming a mode's motion, so it may also stretch others.", "The lines are at their harmonic, transverse frequencies, and a negative one is imaginary. Stability away from Γ wasn't calculated. Intensities are areas, averaged over directions and for a mole of the formula as it's written. A relative one has the largest as 100, and is null where symmetry forbids the line. Brackets give the direction of the field that is absorbed. Only the main shares of the kinetic energy are given.", "The values leave out spin–orbit coupling.", "The remaining notes are on the crystal's structure and ground state.", "In our tests on five chlorides and bromides, the gap in r²SCAN with a U was up to 1.5 eV too narrow. We have tested no fluoride, whose gap may be several eV too narrow.", "r²SCAN+U can choose the wrong magnetic order, or give one to a crystal that really has none."], "caution": "Some of these results are doubtful; see the notes after them.", "structure": {"cell": {"a": 7.306, "b": 11.229, "c": 5.229, "beta": 125.08}, "sites": [["Sn", "4e", 0, 0.1496, 0.25], ["V", "4e", 0, 0.5784, 0.25], ["F", "8f", 0.1511, 0.2871, 0.6437], ["F", "8f", 0.1977, 0.451, 0.2267]], "relaxed_in": "r²SCAN+U (U = 1 eV on V)", "starting_structure": "a calculated one from the Alexandria database"}, "values": {"infrared_active_lines": 15, "strongest_line_cm-1": null, "as_calculated_for_the_unstable_structure": {"strongest_line_cm-1": null, "its_intensity_km_per_mol": null, "total_intensity_km_per_mol": 1854, "highest_polar_longitudinal_frequency_cm-1": 502, "lines": [{"frequency_cm-1": -64, "symmetry": "Bu (⊥ b)", "relative_intensity": 100, "raman_active": false, "kinetic_energy": "F 46%, Sn 44%"}, {"frequency_cm-1": 63, "symmetry": "Bg", "relative_intensity": null, "raman_active": true, "kinetic_energy": "Sn 72%, F 27%"}, {"frequency_cm-1": 79, "symmetry": "Bg", "relative_intensity": null, "raman_active": true, "kinetic_energy": "F 63%, Sn 31%"}, {"frequency_cm-1": 89, "symmetry": "Au (∥ b)", "relative_intensity": 20, "raman_active": false, "kinetic_energy": "F 46%, Sn 43%"}, {"frequency_cm-1": 103, "symmetry": "Bg", "relative_intensity": null, "raman_active": true, "kinetic_energy": "F 42%, Sn 42%, V 17%"}, {"frequency_cm-1": 108, "symmetry": "Ag", "relative_intensity": null, "raman_active": true, "kinetic_energy": "Sn 80%"}, {"frequency_cm-1": 114, "symmetry": "Bu (⊥ b)", "relative_intensity": 7, "raman_active": false, "kinetic_energy": "F 62%, Sn 26%"}, {"frequency_cm-1": 130, "symmetry": "Ag", "relative_intensity": null, "raman_active": true, "kinetic_energy": "F 83%, V 17%"}, {"frequency_cm-1": 139, "symmetry": "Bg", "relative_intensity": null, "raman_active": true, "kinetic_energy": "F 56%, Sn 38%"}, {"frequency_cm-1": 165, "symmetry": "Bu (⊥ b)", "relative_intensity": 10, "raman_active": false, "kinetic_energy": "F 80%, V 18%"}, {"frequency_cm-1": 168, "symmetry": "Bg", "relative_intensity": null, "raman_active": true, "kinetic_energy": "F 76%, V 20%"}, {"frequency_cm-1": 169, "symmetry": "Au (∥ b)", "relative_intensity": 6, "raman_active": false, "kinetic_energy": "F 85%"}, {"frequency_cm-1": 172, "symmetry": "Bu (⊥ b)", "relative_intensity": 21, "raman_active": false, "kinetic_energy": "F 82%, Sn 16%"}, {"frequency_cm-1": 181, "symmetry": "Ag", "relative_intensity": null, "raman_active": true, "kinetic_energy": "F 99%"}, {"frequency_cm-1": 188, "symmetry": "Bu (⊥ b)", "relative_intensity": 0, "raman_active": false, "kinetic_energy": "F 64%, V 22%"}, {"frequency_cm-1": 195, "symmetry": "Ag", "relative_intensity": null, "raman_active": true, "kinetic_energy": "F 68%, V 18%"}, {"frequency_cm-1": 199, "symmetry": "Bg", "relative_intensity": null, "raman_active": true, "kinetic_energy": "F 68%, V 21%"}, {"frequency_cm-1": 210, "symmetry": "Au (∥ b)", "relative_intensity": 5, "raman_active": false, "kinetic_energy": "F 89%"}, {"frequency_cm-1": 235, "symmetry": "Bg", "relative_intensity": null, "raman_active": true, "kinetic_energy": "F 50%, V 49%"}, {"frequency_cm-1": 253, "symmetry": "Au (∥ b)", "relative_intensity": 24, "raman_active": false, "kinetic_energy": "F 97%"}, {"frequency_cm-1": 257, "symmetry": "Ag", "relative_intensity": null, "raman_active": true, "kinetic_energy": "F 83%"}, {"frequency_cm-1": 306, "symmetry": "Bu (⊥ b)", "relative_intensity": 20, "raman_active": false, "kinetic_energy": "F 98%", "motion": "stretches V–F"}, {"frequency_cm-1": 329, "symmetry": "Bg", "relative_intensity": null, "raman_active": true, "kinetic_energy": "F 92%", "motion": "stretches V–F"}, {"frequency_cm-1": 332, "symmetry": "Ag", "relative_intensity": null, "raman_active": true, "kinetic_energy": "F 100%", "motion": "stretches V–F"}, {"frequency_cm-1": 343, "symmetry": "Au (∥ b)", "relative_intensity": 60, "raman_active": false, "kinetic_energy": "F 66%, V 34%", "motion": "stretches V–F"}, {"frequency_cm-1": 355, "symmetry": "Ag", "relative_intensity": null, "raman_active": true, "kinetic_energy": "F 55%, V 44%", "motion": "stretches V–F"}, {"frequency_cm-1": 357, "symmetry": "Bg", "relative_intensity": null, "raman_active": true, "kinetic_energy": "F 65%, V 35%", "motion": "stretches V–F"}, {"frequency_cm-1": 363, "symmetry": "Bu (⊥ b)", "relative_intensity": 46, "raman_active": false, "kinetic_energy": "F 53%, V 47%", "motion": "stretches V–F"}, {"frequency_cm-1": 370, "symmetry": "Au (∥ b)", "relative_intensity": 4, "raman_active": false, "kinetic_energy": "F 97%"}, {"frequency_cm-1": 399, "symmetry": "Bu (⊥ b)", "relative_intensity": 70, "raman_active": false, "kinetic_energy": "F 54%, V 46%", "motion": "stretches V–F"}, {"frequency_cm-1": 404, "symmetry": "Bg", "relative_intensity": null, "raman_active": true, "kinetic_energy": "F 61%, V 39%", "motion": "stretches V–F"}, {"frequency_cm-1": 415, "symmetry": "Ag", "relative_intensity": null, "raman_active": true, "kinetic_energy": "F 100%", "motion": "stretches V–F"}, {"frequency_cm-1": 426, "symmetry": "Au (∥ b)", "relative_intensity": 6, "raman_active": false, "kinetic_energy": "F 90%", "motion": "stretches V–F"}]}}, "ground_state": {"method": "r²SCAN+U", "program": "dft", "energy_above_hull_meV_per_atom": 108, "magnetic_order": "antiferromagnetic"}, "notes_on_the_results": {"notes": ["The mode at 64i cm⁻¹ would give the strongest line if its frequency were real. No line or strength counts as a value, since the structure is unstable.", "The Born charges, as means over directions and each element's atoms, are 3.25 for Sn, 2.13 for V and −1.35 for F. A line's dipole needn't follow from the mean Born charges, since their principal values run from 2.31 to 4.38 for Sn and from −2.13 to −0.51 for F.", "An imaginary frequency means that in r²SCAN+U the crystal would distort along that vibration. Moving the atoms along the vibration at 64i cm⁻¹ would lower the space group to Cc."]}, "run_times": {"this_property": ["r²SCAN+U finite-difference Γ-point phonons with their ground state (12 atoms, 120 k-points, spin-polarised): 5.2 min on 16 vCPUs (AMD EPYC).", "r²SCAN+U single point with Berry-phase polarisation, 19 runs (12 atoms, 7×7×7 k-mesh, spin-polarised): 22 to 49 s each on 16 vCPUs, summing to 12 min.", "HSE06 single point (12 atoms, 54 k-points, spin-polarised): 42 s on 16 vCPUs (AMD EPYC).", "HSE06 DFPT permittivity and Born charges with their ground state (12 atoms, 54 k-points, further k-points of its own for the field's response, spin-polarised): 4.8 min on 32 vCPUs (Intel Xeon).", "Together these used 7.3 vCPU-hours."]}}